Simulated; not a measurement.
{"formula": "C6H18O8P2Zn", "space_group": "C2/c", "property": "Seebeck coefficient against doping and temperature", "of": {"carriers": "electrons"}, "method": {"name": "Boltzmann equation at a constant relaxation time, on HSE06's bands with spin–orbit coupling, as our own script fitted them to its levels and r²SCAN's", "program": "The DFT code and BoltzTraP2 26.3.1", "known_error": "In our only tests with gaps over 1 eV in r²SCAN, on three oxides and TiCoSb, whose gaps reach 2.2 eV, it fell short of all 14 measured coefficients, typically by a third."}, "notes": ["BoltzTraP2 interpolated the bands from 581 k-points that symmetry leaves distinct, and misses further points near the edges by about 7 meV.", "Each mass is that of one parabolic band with as many electrons and the same conductivity or Seebeck coefficient.", "The values without an axis are for grains of all orientations side by side. In so low a symmetry the axes are the conductivity's principal ones, which are found anew at each doping and temperature.", "While one sign of carrier conducts, the coefficient depends on how the relaxation time changes with energy, and not on its length. The second set of values has scattering in proportion to the density of states, which in doped crystals missed measurements by more, nearly always falling short, and sometimes had the wrong sign.", "The highest power factor is sought among the dopings of 10¹⁷ to 10²¹ per cm³ that give the coefficient the carriers' own sign, and leave the Fermi level within 0.5 eV of the gap.", "Doping only moves the Fermi level in the static crystal's bands, which is crude at 10²¹ per cm³. Phonon drag and polarons are left out, and whether the crystal can be so doped or so heated isn't calculated.", "The remaining notes are on the crystal's structure and ground state.", "The gap in r²SCAN+rVV10 is typically 20 to 30% too narrow, by our tests."], "caution": "Some of these results are doubtful; see the notes after them.", "values": {"net_doping_per_cm3": [1e+18, 1e+19, 1e+20, 1e+21], "seebeck_coefficient_microvolt_per_K": {"300 K": [-547, -350, -162, -27], "600 K": [-620, -421, -225, -49], "900 K": [-655, -457, -259, -66]}, "seebeck_coefficient_with_scattering_by_density_of_states_microvolt_per_K": {"300 K": [-504, -309, -137, -20], "600 K": [-595, -397, -206, -37], "900 K": [-636, -438, -242, -52]}, "seebeck_coefficient_by_axis_microvolt_per_K": {"best conducting": {"300 K": [-548, -351, -163, -30], "600 K": [-624, -426, -230, -58], "900 K": [-662, -463, -266, -78]}, "second": {"300 K": [-551, -353, -166, -23], "600 K": [-619, -421, -224, -38], "900 K": [-650, -452, -253, -47]}, "third": {"300 K": [-521, -323, -134, -33], "600 K": [-596, -398, -205, -61], "900 K": [-644, -446, -251, -86]}}, "conductivity_over_relaxation_time_1e18_per_ohm_m_s": {"300 K": [0.022, 0.22, 2.2, 19], "600 K": [0.021, 0.21, 2.1, 18], "900 K": [0.02, 0.2, 2.0, 17]}, "conductivity_over_relaxation_time_by_axis_1e18_per_ohm_m_s": {"best conducting": {"300 K": [0.03, 0.3, 3.0, 28], "600 K": [0.029, 0.29, 2.9, 27], "900 K": [0.029, 0.29, 2.9, 26]}, "second": {"300 K": [0.029, 0.29, 3.0, 26], "600 K": [0.029, 0.29, 2.9, 24], "900 K": [0.028, 0.28, 2.7, 21]}, "third": {"300 K": [0.0061, 0.061, 0.53, 3.5], "600 K": [0.0048, 0.048, 0.45, 3.5], "900 K": [0.0042, 0.042, 0.4, 3.4]}}, "fermi_level_above_the_conduction_band_bottom_eV": {"300 K": [-0.1, -0.04, 0.04, 0.27], "600 K": [-0.25, -0.13, 0.0, 0.27], "900 K": [-0.42, -0.24, -0.05, 0.26]}, "conductivity_mass_in_electron_masses": {"300 K": [1.3, 1.3, 1.3, 1.5], "600 K": [1.3, 1.3, 1.3, 1.5], "900 K": [1.4, 1.4, 1.4, 1.7]}, "seebeck_mass_in_electron_masses": {"300 K": [1.5, 1.5, 1.5, 0.91], "600 K": [1.3, 1.3, 1.3, 0.83], "900 K": [1.2, 1.2, 1.1, 0.75]}, "highest_power_factor_over_relaxation_time_1e10_W_per_m_K2_s": {"300 K": 5.7, "600 K": 12, "900 K": 16}, "doping_at_that_power_factor_per_cm3": {"300 K": 1e+20, "600 K": 2e+20, "900 K": 3e+20}, "seebeck_coefficient_at_that_power_factor_microvolt_per_K": {"300 K": -150, "600 K": -165, "900 K": -174}, "gap_of_these_bands_eV": 7.19}, "structure": {"cell": {"a": 19.58, "b": 8.103, "c": 8.14, "beta": 101.23}, "sites": [["Zn", "4e", 0, 0.0568, 0.25], ["H", "8f", 0.0394, 0.3169, 0.5225], ["H", "8f", 0.0844, 0.3799, 0.6942], ["H", "8f", 0.0903, 0.4694, 0.9871], ["H", "8f", 0.136, 0.2411, 0.3542], ["H", "8f", 0.1667, 0.0157, 0.1701], ["H", "8f", 0.1835, 0.3841, 0.2593], ["H", "8f", 0.2122, 0.1592, 0.0681], ["H", "8f", 0.2075, 0.2709, 0.6378], ["H", "8f", 0.2459, 0.0716, 0.438], ["C", "8f", 0.1693, 0.1459, 0.1359], ["C", "8f", 0.1806, 0.2534, 0.2929], ["C", "8f", 0.2464, 0.2052, 0.4165], ["P", "8f", 0.0904, 0.1909, 0.991], ["O", "8f", 0.0291, 0.1977, 0.0826], ["O", "8f", 0.0811, 0.0697, 0.8468], ["O", "8f", 0.0806, 0.3811, 0.5727], ["O", "8f", 0.0984, 0.3668, 0.9151]], "relaxed_in": "r²SCAN+rVV10", "starting_structure": "a measured one from the Crystallography Open Database"}, "ground_state": {"method": "r²SCAN+rVV10", "program": "dft", "energy_above_hull_meV_per_atom": 42, "magnetic_order": "none"}, "notes_on_the_results": {"notes": ["The bands are r²SCAN's, corrected by a fit to HSE06's own levels at 46 k-points. Near the edges the fit misses a point that is left out of it by about 19 meV, on average.", "The bands have a gap of 7.19 eV, against a gap of 6.06 eV in r²SCAN with spin–orbit coupling.", "Within 0.3 eV of their bottom, the conduction bands have minima at Γ (one valley). Near the valence band's top the fit misses one of HSE06's own levels by 81 meV.", "The remaining notes are on the crystal's structure and ground state.", "Its volume ends 6% smaller than in the measured structure from which it began."]}, "run_times": {"this_property": ["r²SCAN single point, 2 runs (70 atoms): 7 s (15 k-points) and 19 s (75 k-points) on 16 vCPUs (AMD EPYC).", "r²SCAN single point with band energies, 3 runs (70 atoms, 15 k-points): from 11 s (bands at 17 k-points) to 26 s (bands at 51 k-points) on 16 vCPUs (AMD EPYC), summing to 49 s.", "r²SCAN+SOC single point with band energies, 15 runs (70 atoms, 15 k-points): from 21 s (bands at 4 k-points) to 2.8 min (bands at 46 k-points) on 16 vCPUs, summing to 25 min.", "Gaussian-process model of a hybrid's correction to the bands, 4 runs: 2 to 6 s each on 4 vCPUs (Intel Xeon), summing to 17 s.", "HSE06+SOC single point with band energies, 6 runs (70 atoms, 6 k-points, light settings): from 2.8 min (bands at 6 k-points) to 4.1 min (bands at 9 k-points) on 32 vCPUs (Intel Xeon), summing to 20 min.", "BoltzTraP2, band interpolation and Boltzmann transport (70 atoms, 23 bands, 581 irreducible k-points): 18 s on 4 vCPUs (Intel Xeon).", "BoltzTraP2, band interpolation and search for valleys (70 atoms, 23 bands, 581 irreducible k-points): 10 s on 4 vCPUs (Intel Xeon).", "Together these used 18 vCPU-hours."]}}